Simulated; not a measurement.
{"series": "Fe between the atoms in different crystals, at a charge of −1, as a scatterer of heat", "what_changes": "the host, in order of its own conductivity", "about": "These values are gathered from the members' own records, and the series may have further members that aren't given here. A pair of members is compared in the methods that have both. The methods disagree on it if two put it in opposite orders, each by more than any stated margin, and it's otherwise too close to tell if one is within that margin. Signs are counted likewise. A percentage is null where the mean size is within the margin. Agreement between methods doesn't show that they're right.", "quantities": [{"quantity": "the thermal resistivity that 1e20 defects per cm³ add at 300 K, in m K/kW", "methods_and_checks": ["Each value is from VASP's force constants in that method, our T-matrix for one defect, and phono3py's Boltzmann equation, with our own sum over the three lowest branches. HSE06 and PBEsol take part of their force constants from r²SCAN, so the three aren't independent. Scattering by free carriers is left out, and for dopants that give them the measured added resistivity is typically four times r²SCAN's. For other impurities r²SCAN's is typically off by a factor of 1.6, either way. Both missed our pass mark of 1.5. Defects nearly always lower the conductivity, so the tally of signs says little here."], "members": [{"member": "cubic BN", "r²SCAN": 3.53, "HSE06": 3.26, "PBEsol": 3.81}, {"member": "diamond", "note": "It's rough in every method, for a reason that its own record gives.", "r²SCAN": 3.45, "HSE06": 2.96, "PBEsol": 3.12}], "agreement": {"all methods": {"on_each_member's_sign": {"agree": 2, "disagree": 0}, "on_each_pair's_order": {"agree": 1, "disagree": 0}}, "HSE06 against r²SCAN": {"on_each_member's_sign": {"agree": 2, "disagree": 0}, "on_each_pair's_order": {"agree": 1, "disagree": 0}, "mean_difference": -0.38, "mean_absolute_difference_as_percent_of_the_mean_size": 10.9, "mean_absolute_difference_in_changes_between_members_as_percent_of_their_mean_size": 275.0}, "PBEsol against r²SCAN": {"on_each_member's_sign": {"agree": 2, "disagree": 0}, "on_each_pair's_order": {"agree": 1, "disagree": 0}, "mean_difference": -0.025, "mean_absolute_difference_as_percent_of_the_mean_size": 8.7, "mean_absolute_difference_in_changes_between_members_as_percent_of_their_mean_size": 762.5}}}, {"quantity": "the fall in the conductivity, as a mean over directions, at 300 K with 1e20 defects per cm³, in per cent", "methods_and_checks": ["Each value is from VASP's force constants in that method, our T-matrix for one defect, and phono3py's Boltzmann equation, with our own sum over the three lowest branches. HSE06 and PBEsol take part of their force constants from r²SCAN, so the three aren't independent. Scattering by free carriers is left out, and for dopants that give them the measured added resistivity is typically four times r²SCAN's. For other impurities r²SCAN's is typically off by a factor of 1.6, either way. Both missed our pass mark of 1.5. Defects nearly always lower the conductivity, so the tally of signs says little here."], "members": [{"member": "cubic BN", "r²SCAN": 73.6, "HSE06": 74.1, "PBEsol": 76.3}, {"member": "diamond", "note": "It's rough in every method, for a reason that its own record gives.", "r²SCAN": 88.6, "HSE06": 88.1, "PBEsol": 87.4}], "agreement": {"margin": 1.0, "all methods": {"on_each_member's_sign": {"agree": 2, "disagree": 0}, "on_each_pair's_order": {"agree": 1, "disagree": 0}}, "HSE06 against r²SCAN": {"on_each_member's_sign": {"agree": 2, "disagree": 0}, "on_each_pair's_order": {"agree": 1, "disagree": 0}, "mean_difference": 0.0, "mean_absolute_difference_as_percent_of_the_mean_size": 0.6, "mean_absolute_difference_in_changes_between_members_as_percent_of_their_mean_size": 6.7}, "PBEsol against r²SCAN": {"on_each_member's_sign": {"agree": 2, "disagree": 0}, "on_each_pair's_order": {"agree": 1, "disagree": 0}, "mean_difference": 0.75, "mean_absolute_difference_as_percent_of_the_mean_size": 2.4, "mean_absolute_difference_in_changes_between_members_as_percent_of_their_mean_size": 26.0}}}]}